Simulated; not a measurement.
{"formula": "Ba2Ag2ZnO2Se2", "space_group": "I4/mmm", "property": "spin–orbit splittings at the band edges", "method": {"name": "r²SCAN with spin–orbit coupling", "program": "dft", "known_error": "In our tests on 11 semiconductors with no atom heavier than tellurium, r²SCAN's split-off energies were typically 5% under the measured ones (in Carrier and Wei, arXiv:cond-mat/0403409), while its gaps are usually too narrow, and its spin splittings have had only one test against measurement (Sakano et al., arXiv:1205.3005)."}, "notes": ["The bands, and so the gap, were made self-consistent with spin–orbit coupling, with no atom moved.", "The crystal has an inversion, which with time reversal keeps every level twofold, so no band's spins are split.", "The remaining notes are on the crystal's structure and ground state.", "r²SCAN puts Cu's and Ag's filled d levels too high, so such a compound's gap is typically 0.6 to 1.1 eV too narrow, and can close."], "caution": "The crystal's structure or ground state is in some doubt; see the notes after the results.", "values": {"r²SCAN_gap_without_the_coupling_eV": 0.87, "r²SCAN_gap_with_the_coupling_eV": 0.78, "valence_top_at": "Γ", "conduction_bottom_at": "Γ", "valence_spin_splitting_meV": 0, "valence_spin_splitting_coefficient_α_eV_Å": 0, "conduction_spin_splitting_meV": 0, "conduction_spin_splitting_coefficient_α_eV_Å": 0}, "structure": {"cell": {"a": 4.226, "c": 20.275}, "sites": [["Ag", "4d", 0, 0.5, 0.25], ["Ba", "4e", 0, 0, 0.4134], ["Zn", "2a", 0, 0, 0], ["O", "4c", 0, 0.5, 0], ["Se", "4e", 0, 0, 0.1621]], "relaxed_in": "r²SCAN", "starting_structure": "a calculated one from the Open Quantum Materials Database"}, "ground_state": {"method": "r²SCAN", "program": "dft", "energy_above_hull_meV_per_atom": 42, "magnetic_order": "none"}, "notes_on_the_results": {"notes": ["Without the coupling, neither edge is a threefold level that lies clear of the other bands, so no split-off energy is given.", "The remaining notes are on the crystal's structure and ground state.", "Another structure of this formula, one from the Materials Project in space group Cmce, lies 21 meV per atom below the crystal."]}, "run_times": {"this_property": ["r²SCAN+SOC single point with band energies (9 atoms, 100 k-points, with a search for the band edges over many further k-points): 11 s on 16 vCPUs (AMD EPYC)."]}}